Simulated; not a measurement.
{"formula": "Ba2Pd4Zn3Ga", "space_group": "P-4m2", "property": "optical response and colour of a metal", "method": {"name": "r²SCAN", "program": "dft", "known_error": "In our tests on 21 metals, its reflectance near 633 nm missed the measured one by 4 percentage points in the median, but by 19 to 28 in copper, TiN and AuAl₂, and in an earlier test by 38 in VN."}, "notes": ["The spectrum is that of independent particles, without local fields or spin–orbit coupling. The free electrons' damping isn't calculated, but taken as 0.1 eV. The transitions between bands are smeared by 0.1 eV, and their lifetimes, which would smooth peaks and dips, are left out.", "A reflectance is a flat surface's at normal incidence, and the colour is that of its mirror reflection in daylight. They and ε are means over polarisations. The film is free-standing and has that mean ε, and the sunlight is AM1.5G. The sphere is far smaller than the wavelength, and a value for a range is a mean over photon energy.", "The lowest plasmon is taken as the first energy at which ε₁ rises through zero with an ε₂ under 2, or under 5 if that zero is sharp. The strongest peak of energy loss can lie far higher. Over 8 eV ε₁ often grazes zero, so the plasmon can be many eV wide, and another zero could have counted. Its energy hasn't been tested against measurement."], "values": {"unscreened_plasma_energy_of_free_electrons_eV": 3.73, "least_unscreened_plasma_energy_over_polarisations_eV": 2.53, "polarisation_of_plasmon_and_onset": "across c", "lowest_plasmon_eV": 10.24, "interband_onset_eV": null, "reflectance_percent": {"450 nm": 49, "550 nm": 62, "633 nm": 63, "650 nm": 64}, "permittivity_at_633_nm": {"ε1": -8.7, "ε2": 14}, "interband_ε2": {"0.5 eV": 87, "0.75 eV": 48, "1 eV": 34, "1.25 eV": 26, "1.5 eV": 21, "2 eV": 14, "3 eV": 6.9, "5 eV": 3.6}, "plasmonic_quality_−ε1/ε2_at_633_nm": 0.61, "colour_CIELAB": {"L*": 83, "a*": -3, "b*": 11, "C*": 11}, "sunlight_absorbed_by_an_opaque_piece_percent": 36, "daylight_through_a_10_nm_film_percent": 34, "width_of_hyperbolic_range_eV": 0.0, "absorption_of_a_small_sphere_in_water_um2_per_um3": {"400 to 700 nm": 28, "700 to 1350 nm": 5.4}, "mean_interband_ε2_from_800_to_2500_nm": 40}, "structure": {"cell": {"a": 4.499, "c": 10.393}, "sites": [["Ba", "2g", 0, 0.5, 0.2425], ["Pd", "1a", 0, 0, 0], ["Pd", "1b", 0.5, 0.5, 0], ["Pd", "2g", 0, 0.5, 0.6196], ["Zn", "1c", 0.5, 0.5, 0.5], ["Zn", "2g", 0, 0.5, 0.8769], ["Ga", "1d", 0, 0, 0.5]], "relaxed_in": "r²SCAN", "starting_structure": "a calculated one from the Alexandria database"}, "ground_state": {"method": "r²SCAN", "program": "dft", "energy_above_hull_meV_per_atom": 49, "magnetic_order": "none"}, "notes_on_the_results": {"notes": ["The free electrons' plasma energy is 3.73 eV (4.2 across c and 2.5 along c). The plasmon is given for light polarised across c, where the crystal conducts best. That polarisation's ε₁ first rises through zero at 5.87 eV, but with an ε₂ of 2.6 that is too damped to count as a plasmon. With such a loss a zero counts only if its width is under a fifth of its energy, and this one's width is 3.54 eV. The lowest zero that is sharp, or has little loss, is the plasmon at 10.24 eV.", "For light polarised across c, the ε₂ of the transitions between bands is already over 1 at 0.3 eV, the lowest energy that is looked at, so no onset is given. A clear window, in which it stays under 1 just above the plasmon, is looked for only where the plasmon lies under 5 eV.", "At 633 nm, depending on the polarisation, it reflects 60% across c and 70% along c, a contrast of 9 points by the unrounded values.", "Between 0.5 and 5 eV, a small sphere of it in water absorbs with its most prominent peak at 4.72 eV, where its cross-section for each volume is 108 μm² per μm³ and ε is −1.8 + 3.4i for the polarisation that absorbs most. The sphere's plasmon needs ε₁ near −3.5 and a small ε₂.", "From 3.38 eV to 4.08 eV, ε₁ is negative for one polarisation and positive for another, and that is the widest of several such stretches. But to count as hyperbolic it has to be larger in size than ε₂ in both, and no such range is 0.05 eV wide. Within that stretch it comes nearest at 3.76 eV, where ε is −2.6 + 6.3i across c and 1.1 + 6.9i along c."]}, "run_times": {"this_property": ["r²SCAN single point with independent-particle optics (10 atoms, 294 k-points, 147-point k-mesh for the optics, 164 bands, k·p interpolation between the k-points): 2.1 min on 4 vCPUs (AMD EPYC)."]}}